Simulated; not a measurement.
{"formula": "Ti2Al3", "space_group": "Fdd2", "property": "relaxed structure and formation energy", "method": {"name": "r²SCAN", "program": "dft", "known_error": "On alloys and other crystals with few anions or none in our tests, it missed measured formation enthalpies by 0.05 eV per atom and volumes by 1.5% on average. Its competing phases and elements may have used any of our builds. Put on one zero, their energies agreed within 0.13 meV per atom in nine of ten, but about one magnetic run in fifty ended in another state."}, "notes": ["A learned potential took the relaxation's first steps, and DFT finished it. No distortion of lower symmetry was looked for, except any that an order of spins or orbitals brings, so the crystal may be unstable against one.", "The hull is built from a list of measured and predicted phases of these elements, in the same method. Most of those were relaxed by a learned potential and then loosely by DFT, which in a few left the potential's cell as it was.", "In our tests the cohesive energies of 22 transition metals missed by 0.4 eV per atom on average, and a compound carries its elements' errors in proportion.", "The states at the Fermi level are averaged over about 0.1 eV.", "A label such as Al1 counts that element's sites, in the structure's order.", "The formation energy is relative to ω-Ti (lower in r²SCAN than its usual form) and fcc Al."], "structure": {"cell": {"a": 9.23, "b": 13.155, "c": 5.272}, "sites": [["Ti", "16b", 0.0563, 0.1973, 0], ["Al", "8a", 0, 0, 0.1049], ["Al", "16b", 0.0623, 0.1097, 0.5155]], "relaxed_in": "r²SCAN", "before_relaxation": {"source": "a calculated one from the Open Quantum Materials Database", "space_group": "Fdd2", "cell": {"a": 9.27, "b": 13.196, "c": 5.291}, "sites": [["Ti", "16b", 0.0552, 0.1975, 0], ["Al", "8a", 0, 0, 0.1009], ["Al", "16b", 0.0621, 0.1093, 0.5165]]}}, "values": {"formation_energy_eV_per_atom": -0.416, "energy_above_hull_meV_per_atom": 44, "cohesive_energy_eV_per_atom": 4.45, "band_gap_eV": 0.0, "states_at_fermi_level_per_eV_per_atom": 0.5, "unenhanced_sommerfeld_coefficient_mJ_per_K2_per_mol_of_atoms": 1.17, "density_g_per_cm3": 3.67, "volume_Å3_per_atom": 16.01, "magnetic_order": "none", "dimensions_of_bonding": 3, "is_polar": true, "nearest_neighbours_Å": {"Al–Al": 2.66, "Ti–Al": 2.68}, "neighbours": {"Ti": "9 Al at 2.68 to 3.01 Å and 4 Ti (2 at 3.15 and 2 at 3.27 Å)", "Al1": "4 Al (2 at 2.66 and 2 at 2.67 Å) and 6 Ti (2 at 2.68, 2 at 2.70 and 2 at 3.01 Å)", "Al2": "5 Al (4 at 2.66 to 2.69 and 1 at 3.11 Å) and 6 Ti at 2.75 to 2.95 Å"}, "lowest_mixture_of_other_formulas": [{"formula": "TiAl2", "space_group": "I4_1/amd", "share_of_atoms": 0.6, "formation_energy_eV_per_atom": -0.471, "structure_is_from": "the Materials Project"}, {"formula": "TiAl", "space_group": "P4/mmm", "share_of_atoms": 0.4, "formation_energy_eV_per_atom": -0.444, "structure_is_from": "the Materials Project"}], "energy_above_that_mixture_meV_per_atom": 44}, "notes_on_the_results": {"notes": ["Another structure of this formula, one built by analogy with a form of Ti₂Ga₃, in space group P4/m, lies 43 meV per atom below the crystal. That structure has a formation energy of −0.459 eV per atom and 15.9 Å³ per atom, and is listed with 10 atoms in its primitive cell. On its own mesh of k-points, that structure's gap is zero in r²SCAN.", "The relaxed crystal is itself among the listed phases, one built by analogy.", "No lower state came from starting with parallel or opposed spins."]}, "run_times": {"relaxation_and_ground_state": ["The learned potential PET-MAD, first guess at the structure, which DFT may not use (10 atoms): 22 s on 4 vCPUs (Intel Xeon).", "r²SCAN single point, 6 runs (10 atoms): from 11 s (75 k-points, spin-polarised) to 49 s (675 k-points) on 4 vCPUs (Intel Xeon), summing to 3.0 min.", "r²SCAN single point, 5 runs (spin-polarised, light settings): from 6 s (10 atoms, 240 k-points) to 21 s (20 atoms, 120 k-points) on 16 vCPUs, summing to 73 s.", "r²SCAN relaxation (10 atoms, 240 k-points, 4 steps): 11 s on 16 vCPUs (Intel Xeon).", "r²SCAN single point with band energies (10 atoms, 324 k-points, bands at 218 k-points): 17 s on 16 vCPUs (Intel Xeon).", "Together these used 40 vCPU-minutes."]}}